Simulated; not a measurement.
{"formula": "Y5Fe2Se2", "space_group": "Cmcm", "property": "relaxed structure and formation energy", "method": {"name": "r²SCAN", "program": "dft", "known_error": "On magnetic metals in our tests, it missed measured formation enthalpies by 0.08 eV per atom and volumes by 2% on average. Its competing phases and elements may have used any of our builds. Put on one zero, their energies agreed within 0.13 meV per atom in nine of ten, but about one magnetic run in fifty ended in another state."}, "notes": ["The hull is built from a list of measured and predicted phases of these elements, in the same method. Most of those were relaxed by a learned potential and then loosely by DFT, which in a few left the potential's cell as it was.", "In our tests the cohesive energies of 22 transition metals missed by 0.4 eV per atom on average, and a compound carries its elements' errors in proportion.", "The states at the Fermi level are averaged over about 0.1 eV.", "A label such as Y1 counts that element's sites, in the structure's order.", "Our list of phases has no other structure of this formula, so none was compared.", "r²SCAN can give a metal moments that are too large, or that the real one lacks, and can choose the wrong order."], "caution": "Some of these results are doubtful; see the notes after them.", "values": {"formation_energy_eV_per_atom": -0.828, "energy_above_hull_meV_per_atom": 74, "cohesive_energy_eV_per_atom": 4.72, "band_gap_eV": 0.0, "states_at_fermi_level_per_eV_per_atom": 0.56, "unenhanced_sommerfeld_coefficient_mJ_per_K2_per_mol_of_atoms": 1.33, "density_g_per_cm3": 5.63, "volume_Å3_per_atom": 23.4, "magnetic_order": "antiferromagnetic", "kind_of_order_is_decided_in_this_method": true, "net_moment_μB_per_formula_unit": 0.0, "dimensions_of_bonding": 3, "is_polar": false, "nearest_neighbours_Å": {"Fe–Fe": 2.32, "Y–Fe": 2.9, "Y–Se": 2.99}, "neighbours": {"Y1": "2 Fe at 2.96 and 3.14 Å, 2 Se at 3.12 Å and 8 Y at 3.50 Å", "Y2": "3 Fe (2 at 2.94 and 1 at 3.01 Å), 3 Se (2 at 2.99 and 1 at 3.02 Å) and 4 Y (2 at 3.50 and 2 at 3.66 Å)", "Y3": "3 Fe (1 at 2.90 and 2 at 2.91 Å), 4 Se (2 at 3.18 and 2 at 3.21 Å) and 5 Y (2 at 3.50, 1 at 3.56 and 2 at 3.66 Å)", "Fe1": "2 Fe at 2.32 Å (113° apart) and 7 Y (2 at 2.90, 4 at 2.94 and 1 at 3.14 Å)", "Fe2": "2 Fe at 2.32 Å (113° apart) and 7 Y (4 at 2.91, 1 at 2.96 and 2 at 3.01 Å)", "Se": "8 Y at 2.99 to 3.21 Å"}, "lowest_mixture_of_other_formulas": [{"formula": "Y3Se2", "space_group": "R-3m", "share_of_atoms": 0.556, "formation_energy_eV_per_atom": -1.616, "structure_is_from": "Alexandria"}, {"formula": "Y6Fe23", "space_group": "Fm-3m", "share_of_atoms": 0.28, "formation_energy_eV_per_atom": -0.017, "structure_is_from": "the Materials Project"}, {"formula": "Y", "share_of_atoms": 0.164}], "energy_above_that_mixture_meV_per_atom": 74}, "structure": {"cell": {"a": 3.877, "b": 14.76, "c": 14.721}, "sites": [["Y", "4c", 0, 0.1045, 0.25], ["Y", "8f", 0, 0.25, 0.6163], ["Y", "8f", 0, 0.4603, 0.1143], ["Fe", "4c", 0, 0.3176, 0.25], ["Fe", "4c", 0, 0.904, 0.25], ["Se", "8f", 0, 0.1163, 0.0386]], "relaxed_in": "r²SCAN", "before_relaxation": {"source": "a guess, made by putting other elements into another crystal's structure, and relaxing or resizing it with learned potentials", "space_group": "Cmcm", "cell": {"a": 3.876, "b": 14.734, "c": 14.779}, "sites": [["Y", "4c", 0, 0.1029, 0.25], ["Y", "8f", 0, 0.2504, 0.6162], ["Y", "8f", 0, 0.4602, 0.1131], ["Fe", "4c", 0, 0.3171, 0.25], ["Fe", "4c", 0, 0.9032, 0.25], ["Se", "8f", 0, 0.1148, 0.0395]]}}, "notes_on_the_results": {"notes": ["DFT reaches this structure both by itself and after a learned potential has taken the relaxation's first steps. No distortion of lower symmetry was looked for, except any that an order of spins or orbitals brings, so the crystal may be unstable against one.", "Through its 2 Se, Y1 shares corners with 14 Y (Y–Se–Y 67 to 142°). Through its 3 Se, Y2 shares edges with 4 Y, and corners with 13 Y (Y–Se–Y 70 to 154°). Through its 4 Se, Y3 shares a face with 1 Y, edges with 6 Y, and corners with 12 Y (Y–Se–Y 67 to 154°). That count leaves out Fe.", "The formation energy is relative to hcp Y (ferromagnetic in r²SCAN, unlike the real metal; the moments lower that metal by about 40 meV per Y atom), ferromagnetic bcc Fe and trigonal Se.", "The relaxed crystal is itself among the listed phases, one built by analogy with a form of Y₅Fe₂Te₂.", "In its magnetic order, a distortion shifts atoms by up to 0.02 Å, which is averaged out in the structure that is given."]}, "run_times": {"relaxation_and_ground_state": ["The learned potential PET-OMat, first guess at the structure, which DFT may not use (18 atoms): 12 s on 4 vCPUs (Intel Xeon).", "r²SCAN single point, 3 runs (18 atoms): from 26 s (80 k-points, light settings) to 43 s (24 k-points, spin-polarised) on 4 vCPUs (AMD EPYC), summing to 1.8 min.", "r²SCAN single point, 24 runs (spin-polarised): from 15 s (18 atoms, 80 k-points, light settings) to 2.0 min (36 atoms, 160 k-points) on 16 vCPUs (AMD EPYC), summing to 15 min.", "r²SCAN relaxation, 4 runs: from 18 s (18 atoms, 48 k-points, spin-polarised, 5 steps) to 96 s (36 atoms, 48 k-points, spin-polarised, 6 steps) on 16 vCPUs (AMD EPYC), summing to 3.8 min.", "r²SCAN single point, 2 runs (18 atoms, spin-polarised, light settings): 44 s (80 k-points) and 52 s (96 k-points) on 16 vCPUs (AMD EPYC).", "r²SCAN single point with band energies (36 atoms, 160 k-points, bands at 96 k-points, spin-polarised): 3.8 min on 16 vCPUs (AMD EPYC).", "Together these used 6.6 vCPU-hours."]}}